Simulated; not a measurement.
{"formula": "YPt2Ge2", "space_group": "P4/nmm", "property": "shifts of the vibrations at Γ with pressure", "method": {"name": "harmonic modes at Γ, from force constants by perturbation theory in r²SCAN, in cells with 2% less and more volume, with the shape and atoms relaxed", "program": "The DFT code, with our own scripts for the modes and their slopes", "known_error": "In our only test on a metal, Sb, the slope was nearly twice the measured one, while in 14 insulators without moments, half of 62 measured slopes, all under 10 cm⁻¹ per GPa, were met within 0.4."}, "notes": ["A Grüneisen parameter is −d ln ν/d ln V, and a slope is that times the frequency over the bulk modulus, both at zero pressure and 0 K.", "Under 50 cm⁻¹ neither a Grüneisen parameter nor a slope counts as a value, since a small error in the forces can change them much.", "In our tests, two codes' Grüneisen parameters differed by up to 0.15 for lines above 170 cm⁻¹, and mostly by up to 0.4 for those from 90 to 150, and none under 90 was compared. For a line near 90 cm⁻¹ that pressure softens fast, they were −5.9 and −4.4.", "In our tests on 20 non-magnetic metals in r²SCAN, 1.5 times the k-points along each axis changed the highest line's Grüneisen parameter by 3% or less in 18, and by 10 and 14% in the other two.", "The k-points can move a metal's low modes far: in our tests a denser mesh raised one by half in one metal, and made a large imaginary one real in another.", "Wavevectors q are in the reciprocal axes of the conventional cell.", "The values leave out spin–orbit coupling."], "caution": "Some of these results are doubtful; see the notes after them.", "structure": {"origin_choice": 2, "cell": {"a": 4.289, "c": 10.019}, "sites": [["Y", "2c", 0.25, 0.25, 0.2496], ["Pt", "2a", 0.75, 0.25, 0], ["Pt", "2c", 0.25, 0.25, 0.6258], ["Ge", "2b", 0.75, 0.25, 0.5], ["Ge", "2c", 0.25, 0.25, 0.8674]], "relaxed_in": "r²SCAN", "starting_structure": "a calculated one from the Open Quantum Materials Database"}, "values": {"highest_mode_slope_cm-1_per_GPa": 4.0, "highest_mode_gruneisen_parameter": 2.24, "least_gruneisen_parameter_of_modes_from_50_cm-1": 1.4, "modes": [{"frequency_cm-1": 33, "symmetry": "Eg", "allowed_in": "Raman", "gruneisen_parameter": null, "slope_cm-1_per_GPa": null, "kinetic_energy_and_motion": "Pt 76%, Ge 22%"}, {"frequency_cm-1": 49, "symmetry": "Eu", "allowed_in": "infrared", "gruneisen_parameter": null, "slope_cm-1_per_GPa": null, "kinetic_energy_and_motion": "Pt 78%, Ge 22%"}, {"frequency_cm-1": 63, "symmetry": "Eg", "allowed_in": "Raman", "gruneisen_parameter": 1.4, "slope_cm-1_per_GPa": 0.6, "kinetic_energy_and_motion": "Pt 81%, Ge 18%"}, {"frequency_cm-1": 64, "symmetry": "B1g", "allowed_in": "Raman", "gruneisen_parameter": 2.8, "slope_cm-1_per_GPa": 1.2, "kinetic_energy_and_motion": "Pt 100%"}, {"frequency_cm-1": 99, "symmetry": "Eg", "allowed_in": "Raman", "gruneisen_parameter": 3.5, "slope_cm-1_per_GPa": 2.4, "kinetic_energy_and_motion": "Y 94%"}, {"frequency_cm-1": 103, "symmetry": "A1g", "allowed_in": "Raman", "gruneisen_parameter": 3.2, "slope_cm-1_per_GPa": 2.3, "kinetic_energy_and_motion": "Y 99%"}, {"frequency_cm-1": 108, "symmetry": "Eu", "allowed_in": "infrared", "gruneisen_parameter": 3.4, "slope_cm-1_per_GPa": 2.6, "kinetic_energy_and_motion": "Y 81%, Pt 16%"}, {"frequency_cm-1": 111, "symmetry": "A1g", "allowed_in": "Raman", "gruneisen_parameter": 1.4, "slope_cm-1_per_GPa": 1.1, "kinetic_energy_and_motion": "Pt 89%"}, {"frequency_cm-1": 111, "symmetry": "A2u", "allowed_in": "infrared", "gruneisen_parameter": 2.4, "slope_cm-1_per_GPa": 1.9, "kinetic_energy_and_motion": "Pt 57%, Y 35%"}, {"frequency_cm-1": 114, "symmetry": "A2u", "allowed_in": "infrared", "gruneisen_parameter": 2.2, "slope_cm-1_per_GPa": 1.7, "kinetic_energy_and_motion": "Y 47%, Pt 47%"}, {"frequency_cm-1": 153, "symmetry": "B1g", "allowed_in": "Raman", "gruneisen_parameter": 2.3, "slope_cm-1_per_GPa": 2.4, "kinetic_energy_and_motion": "Ge 100%"}, {"frequency_cm-1": 186, "symmetry": "Eu", "allowed_in": "infrared", "gruneisen_parameter": 1.82, "slope_cm-1_per_GPa": 2.4, "kinetic_energy_and_motion": "Ge 78%, Pt 17%; stretches Pt–Ge"}, {"frequency_cm-1": 198, "symmetry": "Eg", "allowed_in": "Raman", "gruneisen_parameter": 1.71, "slope_cm-1_per_GPa": 2.4, "kinetic_energy_and_motion": "Ge 77%, Pt 21%; stretches Pt–Ge"}, {"frequency_cm-1": 204, "symmetry": "Eu", "allowed_in": "infrared", "gruneisen_parameter": 2.19, "slope_cm-1_per_GPa": 3.1, "kinetic_energy_and_motion": "Ge 74%, Pt 26%; stretches Pt–Ge"}, {"frequency_cm-1": 210, "symmetry": "A2u", "allowed_in": "infrared", "gruneisen_parameter": 1.73, "slope_cm-1_per_GPa": 2.5, "kinetic_energy_and_motion": "Ge 78%, Pt 19%; stretches Pt–Ge"}, {"frequency_cm-1": 241, "symmetry": "Eg", "allowed_in": "Raman", "gruneisen_parameter": 2.12, "slope_cm-1_per_GPa": 3.5, "kinetic_energy_and_motion": "Ge 81%, Pt 18%; stretches Pt–Ge"}, {"frequency_cm-1": 253, "symmetry": "A2u", "allowed_in": "infrared", "gruneisen_parameter": 2.22, "slope_cm-1_per_GPa": 3.9, "kinetic_energy_and_motion": "Ge 85%, Pt 15%; stretches Pt–Ge"}, {"frequency_cm-1": 256, "symmetry": "A1g", "allowed_in": "Raman", "gruneisen_parameter": 2.24, "slope_cm-1_per_GPa": 4.0, "kinetic_energy_and_motion": "Ge 88%; stretches Pt–Ge"}], "bulk_modulus_GPa": 144, "percent_change_of_axes_for_1_percent_of_volume": {"a": 0.42, "c": 0.15}}, "ground_state": {"method": "r²SCAN", "program": "dft", "energy_above_hull_meV_per_atom": 16, "magnetic_order": "none"}, "notes_on_the_results": {"notes": ["In frozen waves, with the same functional and other k-points, the mode nearest to the one at 153 cm⁻¹ lies at 163, so that frequency is doubtful.", "If it's really a metal, free electrons largely hide the infrared lines.", "Its harmonic spectrum, by frozen waves, has a mode of 41i cm⁻¹ at q = (1/4, 1/4, 1/4), so the crystal may distort at 0 K, and all of this is for the undistorted structure.", "The remaining notes are on the crystal's structure and ground state.", "The crystal lies 16 meV per atom above another structure of this formula, one built by analogy with a form of LaPt₂Ge₂, in space group P2_1/c."]}, "run_times": {"this_property": ["r²SCAN relaxation in a fixed cell, 7 runs (10 atoms, 486 k-points): from 10 s (2 steps) to 18 s (4 steps) on 16 vCPUs (AMD EPYC), summing to 86 s.", "r²SCAN DFPT Γ-point phonons with their ground state, 3 runs (10 atoms, 486 k-points): 7.7 to 8.7 min each on 16 vCPUs (AMD EPYC), summing to 24 min.", "Together these used 6.9 vCPU-hours."]}}